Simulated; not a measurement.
{"material": "amorphous SiO₂/largely crystalline HfO₂ with an oxide layer of Hg, at 3.6×10¹⁴ cations/cm²", "family": "thinner and thicker dipole layers between amorphous silica and largely crystalline hafnia", "design": {"dopant": "Hg", "codopant": null, "share": 50, "cations": 4}, "added_cations_1e14_per_cm2": {"Hg": 3.63}, "method": "Learned potentials made this structure. NEP89 quenched the two films, and PET-MAD relaxed them, and then, with every mass set to 25 u, melted the middle of the stack at 5000 K, held it at 3200 K for 4.5 ps, cooled it to 1400 K in 9 ps and then to 100 K, and relaxed it. r²SCAN at 500 eV (PAW, Γ point, dipole correction) then relaxed it for up to 12 steps, towards 0.12 eV/Å. Atoms tagged 0 stayed where the potentials put them, and those tagged 2 moved as one body. The undoped stacks' and crystalline oxides' values were calculated beforehand in the DFT code, with the same PAW files. A threshold shift is the vacuum step of a blank, which is the same stack with a layer of HfO₂, less this stack's. The blank's layer has as many cations as this one. What HSE06 adds to the blank is taken from a blank with eight. No cell was tested for whether bonds still join the silica to the hafnia.", "check_against_measurements": "At this dose the method failed its check. With La, Al and Y, mean shifts from the blank were 0.165 V off, where predicting no shift gives 0.166, though the three came out in the measured order. From the stack with no layer, which wasn't the check's zero, they were 0.05 V off. The measured values were interpolated or scaled from other doses, and the other elements and quantities are unchecked at this one. No measured shift was compared for Hg.", "limits": "There is no silicon channel, gate metal or fixed charge, and the layer was put at the interface by hand. The potentials have no explicit long-range electrostatics. PET-MAD's energies favour large dipoles more than r²SCAN's do, so it probably exaggerates differences between layers. The slab's free faces can set its gap. The melt's height is fixed by an assumed volume for each oxide, which the added thickness mostly repeats.", "note": "This is one small glass. Its step scatters from glass to glass by 0.6 to 1.2 V, depending on the layer, so only the mean of many is a prediction. A state's shares are as the DFT code divides it among the atoms, and another division would give other shares.", "zero_of_the_shifts": "The blank only adds HfO₂ to HfO₂, which should shift nothing, yet its vacuum step lies 0.21 ± 0.05 V from that of the stack with no layer, for an unknown cause. So the zero of these shifts is unsure by about that much, and those from the blank were mostly more negative than the measured ones.", "threshold_shift_of_all_cells_V": {"mean": -0.625, "standard_error": 0.087, "cells": 96, "mean_from_the_stack_with_no_layer": -0.365}, "r2SCAN": {"vacuum_step_hafnia_less_silica_eV": -2.009, "slab_gap_eV": 2.974, "highest_filled_state_shares": {"Si": 0.02, "O": 0.88, "Hf": 0.01, "Hg": 0.09}, "lowest_empty_state_shares": {"Si": 0.01, "O": 0.46, "Hf": 0.08, "Hg": 0.44}, "threshold_shift_V": 1.407, "largest_force_left_eV_per_angstrom": 0.098, "dopants": {"Hg": {"effective_coordination_number": 2.12, "oxygen_bond_angstrom": 2.033, "share_of_its_oxygens_on_Si": 0.5, "share_of_its_oxygens_on_Hf": 0.5}}, "Si_O_Si_bridges": 42, "oxygens_on_one_Si": 13, "O_O_bonds": 0}, "structure_from_the_learned_potentials": {"cell_angstrom": [10.5, 10.5, 28.0], "elements": "Si Si O O O O O Si O O Si O O O Si O O O Si O O Si Si O O O O Si O O O O Si O Si O Si O Si O O O O O Si O Si Si Si O O Si Si O O O O O O Si O O O O O Si O Si Si O Si O O O O Hf O Hf Hf Hf O O O O O O Hf Hf Hf O O O Hf Hf Hf O O O O O Hf O O O O Hf Hf O O Hf O Hf O O O Hf Hf O O O Hf Hf O O Hf O Hf Hf O Hf O Hf O O O O O O O O O O O O O Hg O O Hg O Hg Hg", "tags": "00011101010000001100100100011011000111101101111110000000010110110001011022212212211211211212211211212222111122221212121212111122212211111111222211111111", "positions_angstrom": [[7.484, 8.54, 6.335], [7.099, 0.85, 6.323], [1.597, 6.34, 5.992], [5.545, 0.455, 12.112], [10.073, 9.877, 14.725], [8.217, 10.254, 11.71], [4.735, 9.194, 9.001], [1.418, 7.974, 11.256], [6.748, 2.186, 5.457], [0.052, 0.868, 11.294], [2.865, 2.581, 6.46], [6.34, 3.605, 7.567], [8.898, 7.745, 6.381], [1.711, 3.65, 6.023], [1.023, 4.974, 6.634], [5.766, 0.5, 7.223], [2.639, 4.809, 12.515], [8.282, 5.342, 12.05], [5.43, 6.338, 6.098], [4.28, 2.982, 5.82], [9.129, 3.029, 11.153], [6.027, 9.98, 8.473], [9.657, 0.68, 8.153], [9.605, 2.236, 18.686], [5.428, 6.012, 7.713], [2.886, 7.628, 7.949], [1.308, 4.886, 8.236], [4.004, 4.184, 11.923], [1.253, 6.506, 10.548], [9.919, 5.189, 6.442], [6.63, 0.253, 9.745], [2.215, 3.231, 14.514], [6.574, 5.019, 8.35], [10.076, 2.051, 8.948], [5.82, 3.424, 6.026], [1.446, 2.923, 10.38], [6.643, 10.112, 11.254], [4.36, 2.724, 12.554], [1.937, 4.754, 13.981], [6.456, 7.503, 5.669], [3.587, 1.388, 10.453], [9.728, 4.981, 9.834], [7.07, 8.876, 7.883], [0.39, 5.251, 13.845], [8.476, 4.485, 10.715], [7.018, 4.585, 9.894], [8.266, 2.918, 17.817], [4.08, 1.194, 12.028], [9.623, 10.061, 10.92], [3.097, 2.569, 8.059], [2.08, 8.963, 5.863], [1.762, 10.338, 6.694], [2.645, 7.499, 6.345], [8.332, 1.097, 7.343], [2.472, 10.2, 8.137], [7.482, 9.965, 5.523], [10.321, 6.966, 8.393], [2.491, 8.766, 10.326], [4.007, 6.961, 5.655], [0.491, 5.82, 9.317], [3.021, 0.447, 12.959], [2.395, 1.121, 5.939], [9.442, 10.052, 9.3], [3.804, 3.988, 10.299], [0.201, 0.15, 7.023], [9.241, 6.435, 7.272], [7.943, 5.784, 7.963], [10.444, 2.294, 10.491], [3.154, 8.936, 8.871], [10.461, 8.735, 11.324], [2.948, 2.704, 9.703], [5.884, 4.93, 5.371], [5.699, 4.193, 20.613], [5.702, 7.693, 20.606], [8.227, 0.7, 20.807], [0.461, 7.83, 18.433], [8.224, 7.698, 20.804], [4.443, 0.693, 22.19], [5.972, 0.73, 16.636], [9.692, 4.195, 22.202], [2.973, 7.69, 20.797], [5.267, 5.048, 12.48], [1.617, 5.859, 18.878], [0.452, 0.706, 20.609], [2.732, 5.74, 15.036], [6.878, 10.044, 15.442], [4.444, 4.191, 22.196], [5.576, 3.961, 18.476], [8.472, 8.807, 15.192], [5.733, 2.445, 22.57], [2.554, 1.04, 16.658], [0.448, 4.193, 20.619], [9.693, 7.696, 22.191], [9.013, 6.014, 13.778], [3.229, 2.817, 16.155], [3.293, 2.439, 22.625], [7.925, 1.373, 17.137], [4.63, 2.129, 18.078], [0.484, 9.448, 22.553], [6.3, 8.565, 11.14], [1.861, 9.444, 21.086], [0.45, 7.692, 20.608], [2.977, 0.696, 20.8], [3.294, 9.441, 22.611], [9.34, 6.96, 15.682], [5.859, 7.969, 18.326], [0.583, 3.851, 18.52], [7.035, 3.892, 17.083], [8.543, 5.951, 22.624], [9.696, 0.697, 22.194], [5.703, 0.703, 20.611], [1.857, 2.443, 21.099], [1.494, 7.535, 16.743], [5.732, 9.444, 22.558], [7.665, 5.143, 14.927], [7.109, 5.946, 21.095], [2.797, 5.952, 17.075], [8.224, 4.196, 20.816], [9.356, 4.126, 17.363], [3.294, 5.946, 22.622], [8.136, 5.921, 17.035], [7.111, 9.448, 21.094], [1.881, 2.347, 19.024], [6.672, 5.93, 18.787], [8.879, 0.302, 18.717], [4.206, 7.107, 17.834], [4.441, 7.69, 22.185], [1.856, 5.94, 21.098], [8.545, 9.447, 22.622], [3.148, 0.565, 18.45], [0.483, 5.948, 22.57], [7.109, 2.447, 21.101], [2.013, 7.873, 12.734], [1.973, 9.481, 18.985], [7.268, 9.578, 18.984], [4.84, 9.936, 17.746], [7.078, 7.676, 16.786], [7.153, 2.668, 19.071], [1.774, 4.075, 16.985], [9.459, 6.585, 18.356], [8.545, 2.446, 22.629], [5.732, 5.945, 22.562], [0.485, 2.443, 22.573], [2.973, 4.192, 20.813], [8.22, 7.833, 13.545], [5.781, 6.875, 11.921], [5.085, 2.086, 15.385], [9.887, 9.435, 17.87], [1.214, 0.165, 13.794], [4.304, 4.488, 17.018], [6.213, 3.702, 14.577], [1.405, 7.839, 14.68]]}, "structure_after_r2SCAN": {"cell_angstrom": [10.5, 10.5, 28.0], "elements": "Si Si O O O O O Si O O Si O O O Si O O O Si O O Si Si O O O O Si O O O O Si O Si O Si O Si O O O O O Si O Si Si Si O O Si Si O O O O O O Si O O O O O Si O Si Si O Si O O O O Hf O Hf Hf Hf O O O O O O Hf Hf Hf O O O Hf Hf Hf O O O O O Hf O O O O Hf Hf O O Hf O Hf O O O Hf Hf O O O Hf Hf O O Hf O Hf Hf O Hf O Hf O O O O O O O O O O O O O Hg O O Hg O Hg Hg", "tags": "00011101010000001100100100011011000111101101111110000000010110110001011022212212211211211212211211212222111122221212121212111122212211111111222211111111", "positions_angstrom": [[7.484, 8.54, 6.335], [7.099, 0.85, 6.323], [1.597, 6.34, 5.992], [5.556, 0.287, 12.08], [10.165, 9.855, 14.723], [8.265, 10.258, 11.707], [4.735, 9.194, 9.001], [1.437, 7.954, 11.239], [6.748, 2.186, 5.457], [0.107, 0.851, 11.278], [2.865, 2.581, 6.46], [6.34, 3.605, 7.567], [8.898, 7.745, 6.381], [1.711, 3.65, 6.023], [1.023, 4.974, 6.634], [5.766, 0.5, 7.223], [2.813, 4.733, 12.443], [8.345, 5.314, 12.021], [5.43, 6.338, 6.098], [4.28, 2.982, 5.82], [9.175, 3.006, 11.15], [6.027, 9.98, 8.473], [9.657, 0.68, 8.153], [9.857, 2.117, 18.56], [5.428, 6.012, 7.713], [2.886, 7.628, 7.949], [1.308, 4.886, 8.236], [4.176, 4.102, 11.856], [1.25, 6.485, 10.55], [9.919, 5.189, 6.442], [6.658, 0.246, 9.735], [2.351, 3.102, 14.409], [6.574, 5.019, 8.35], [10.076, 2.051, 8.948], [5.82, 3.424, 6.026], [1.496, 2.903, 10.37], [6.713, 10.045, 11.214], [4.525, 2.64, 12.488], [2.099, 4.639, 13.894], [6.456, 7.503, 5.669], [3.615, 1.331, 10.434], [9.742, 4.948, 9.799], [7.07, 8.876, 7.883], [0.558, 5.135, 13.759], [8.503, 4.447, 10.688], [7.038, 4.561, 9.885], [8.508, 2.786, 17.679], [4.146, 1.118, 11.989], [9.667, 10.052, 10.914], [3.097, 2.569, 8.059], [2.08, 8.963, 5.863], [1.762, 10.338, 6.694], [2.645, 7.499, 6.345], [8.332, 1.097, 7.343], [2.472, 10.2, 8.137], [7.482, 9.965, 5.523], [10.321, 6.966, 8.393], [2.501, 8.757, 10.324], [4.007, 6.961, 5.655], [0.491, 5.814, 9.307], [3.081, 0.449, 12.966], [2.395, 1.121, 5.939], [9.465, 10.047, 9.299], [3.92, 3.914, 10.243], [0.201, 0.15, 7.023], [9.241, 6.435, 7.272], [7.943, 5.784, 7.963], [10.493, 2.279, 10.48], [3.154, 8.936, 8.871], [10.493, 8.722, 11.324], [2.994, 2.662, 9.693], [5.884, 4.93, 5.371], [5.959, 4.073, 20.498], [5.962, 7.573, 20.491], [8.487, 0.58, 20.692], [0.711, 7.705, 18.335], [8.484, 7.578, 20.689], [4.703, 0.573, 22.075], [6.176, 0.637, 16.551], [9.952, 4.075, 22.087], [3.233, 7.57, 20.682], [5.443, 4.962, 12.396], [1.898, 5.738, 18.776], [0.712, 0.586, 20.494], [2.928, 5.592, 14.95], [7.012, 9.924, 15.364], [4.704, 4.071, 22.081], [5.822, 3.843, 18.358], [8.626, 8.711, 15.141], [5.993, 2.325, 22.455], [2.802, 0.92, 16.547], [0.708, 4.073, 20.504], [9.953, 7.576, 22.076], [9.198, 5.954, 13.704], [3.427, 2.701, 16.009], [3.553, 2.319, 22.51], [8.156, 1.241, 17.019], [4.877, 2.001, 18.003], [0.744, 9.328, 22.438], [6.495, 8.476, 11.028], [2.121, 9.324, 20.971], [0.71, 7.572, 20.493], [3.237, 0.576, 20.685], [3.554, 9.321, 22.496], [9.562, 6.872, 15.6], [6.086, 7.875, 18.22], [0.81, 3.745, 18.405], [7.26, 3.748, 16.957], [8.803, 5.831, 22.509], [9.956, 0.577, 22.079], [5.963, 0.583, 20.496], [2.117, 2.323, 20.984], [1.762, 7.428, 16.656], [5.992, 9.324, 22.443], [7.874, 5.058, 14.857], [7.369, 5.826, 20.98], [3.048, 5.816, 16.975], [8.484, 4.076, 20.701], [9.588, 3.992, 17.222], [3.554, 5.826, 22.507], [8.381, 5.805, 16.951], [7.371, 9.328, 20.979], [2.121, 2.244, 18.913], [6.936, 5.802, 18.676], [9.125, 0.195, 18.608], [4.471, 6.965, 17.717], [4.701, 7.57, 22.07], [2.116, 5.82, 20.983], [8.805, 9.327, 22.507], [3.385, 0.456, 18.344], [0.743, 5.828, 22.455], [7.369, 2.327, 20.986], [2.069, 7.844, 12.699], [2.229, 9.357, 18.881], [7.519, 9.473, 18.87], [5.068, 9.808, 17.668], [7.32, 7.571, 16.704], [7.416, 2.562, 18.956], [1.998, 3.955, 16.881], [9.748, 6.404, 18.264], [8.805, 2.326, 22.514], [5.992, 5.825, 22.447], [0.745, 2.323, 22.458], [3.233, 4.072, 20.698], [8.395, 7.767, 13.483], [5.965, 6.789, 11.824], [5.303, 1.995, 15.289], [10.123, 9.292, 17.81], [1.291, 0.1, 13.792], [4.534, 4.343, 16.906], [6.433, 3.613, 14.496], [1.641, 7.752, 14.64]]}, "run_times": ["melt and quench of 2 cells with the learned potential PET-MAD, 64 runs (152 atoms): 1,968 to 5,319 s each on 4 vCPUs (AMD EPYC, Intel Xeon).", "r²SCAN relaxation, 122 runs (152 atoms): 125 to 1,780 s each on 16 vCPUs (AMD EPYC, Intel Xeon).", "HSE06 single point, 4 runs (152 atoms): 335 to 426 s each on 16 vCPUs (AMD EPYC)."]}